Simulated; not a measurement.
{"material": "amorphous Lu₀.₈Hf₀.₂O₁.₆ on Ge", "family": "amorphous insulators on silicon, germanium and other cubic channels", "design": {"channel": "Ge", "host": "Lu", "guest": "Hf", "share": 0.2, "nitrogen": 0}, "what": "one cell of amorphous Lu₀.₈Hf₀.₂O₁.₆", "formula": "Hf8Lu32O64", "method": "Quenched from the melt with the learned potential PET-MAD, which also gave the vibrations, and relaxed with its cell in r²SCAN (our DFT code). The gap with vibrations is from one snapshot, so its difference from the gap at rest is noisy. A gap is at Γ. It passes over one filled level for every 20 anions, and up to as many empty ones that are spread over fewer than ten atoms. The optical permittivity is from r²SCAN in VASP.", "check_against_measurements": {"summary": "This method failed its check, against internal photoemission from one group on 12 channels and photoemission from seven groups on silicon. Between channels, a change in the insulator's conduction edge over the channel's valence edge was 0.68 eV off (root mean square), where 0.5 was allowed and predicting no change gives 0.70. A change of insulator was 0.69 eV off for electrons, against 0.64, and 0.87 for holes, against 0.92. Without silica, both were about twice as far off as predicting no change. Against internal photoemission, the conduction edges of insulators other than silica lay 0.5 eV too low on silicon, on average, and 0.5 eV too high on germanium. Barriers for holes were 0.7 eV too high on average, and Al₂O₃'s and HfO₂'s on silicon 0.9 to 2.3 eV too high. Nine of the alloy channels weren't compared, SiGe among them. The channel's gap, which the barrier for electrons subtracts, is unchecked, as are the density, the permittivity and the bonds.", "properties": {}}, "caveats": ["By our own rule, a cell is partly crystallised if its cations' strongest Bragg peak is over half a perfect crystal's. Glassy ones have 0.15 to 0.4 of it, and some lie between.", "The hybrid's gaps of these glasses can miss those of real films by about 2 eV either way. Silica's is 9.9 eV against a measured 8.9 (Afanas'ev and Stesmans, 2000)."], "quench_ps": 13.8, "partly_crystallised": true, "density_g_cm3": 9.176, "optical_permittivity_zz": 3.696, "gap_ev": {"r2scan": 4.11, "hse06": 5.234, "dielectric_dependent_pbe0": 6.164, "dielectric_dependent_pbe0_with_vibrations": 6.162}, "cations": {"Hf": {"anions_around": 5.875, "median_bond_angstrom": 2.096}, "Lu": {"anions_around": 6.188, "median_bond_angstrom": 2.231}}, "largest_force_left_ev_angstrom": 0.028, "structure_from_learned_potential": {"lattice_angstrom": [[11.32, 0.0, 0.0], [0.0, 11.32, 0.0], [0.0, 0.0, 11.32]], "sites_fractional": [["Hf", 0.0775, 0.7852, 0.05], ["O", 0.752, 0.2024, 0.6262], ["O", 0.3526, 0.915, 0.3245], ["Lu", 0.5052, 0.5268, 0.5264], ["Lu", 0.9962, 0.1894, 0.8583], ["O", 0.54, 0.0268, 0.4902], ["O", 0.4767, 0.7251, 0.202], ["Lu", 0.445, 0.3832, 0.2546], ["O", 0.4204, 0.7967, 0.9315], ["O", 0.4037, 0.805, 0.5485], ["O", 0.9952, 0.7152, 0.9026], ["Lu", 0.3513, 0.1755, 0.7629], ["O", 0.7735, 0.8914, 0.5499], ["O", 0.005, 0.1324, 0.0521], ["Lu", 0.3865, 0.7232, 0.3747], ["Hf", 0.179, 0.0752, 0.0394], ["Lu", 0.8602, 0.0356, 0.6295], ["O", 0.9196, 0.1002, 0.4661], ["Hf", 0.5597, 0.8975, 0.9002], ["Lu", 0.4856, 0.1472, 0.035], ["O", 0.2119, 0.5166, 0.8989], ["Hf", 0.2446, 0.5249, 0.7203], ["Lu", 0.8914, 0.5121, 0.2072], ["O", 0.561, 0.8335, 0.7353], ["O", 0.5919, 0.6853, 0.453], ["O", 0.5653, 0.9455, 0.0912], ["O", 0.1024, 0.1083, 0.3102], ["Lu", 0.3708, 0.7851, 0.7329], ["O", 0.1533, 0.9244, 0.1484], ["O", 0.0898, 0.3175, 0.4738], ["O", 0.907, 0.8841, 0.0843], ["O", 0.8433, 0.4967, 0.027], ["Lu", 0.1477, 0.8848, 0.3402], ["Lu", 0.2847, 0.3478, 0.4995], ["O", 0.9446, 0.3618, 0.8203], ["Lu", 0.5236, 0.4199, 0.8075], ["O", 0.3111, 0.5371, 0.5482], ["O", 0.2938, 0.359, 0.7093], ["Lu", 0.8456, 0.2649, 0.4421], ["Hf", 0.9959, 0.6947, 0.7103], ["O", 0.6403, 0.449, 0.2188], ["Hf", 0.8041, 0.4353, 0.7118], ["Lu", 0.578, 0.2112, 0.5393], ["Lu", 0.1003, 0.1314, 0.5022], ["Lu", 0.3824, 0.6108, 0.978], ["O", 0.4735, 0.3483, 0.4608], ["Lu", 0.35, 0.987, 0.515], ["O", 0.04, 0.1041, 0.6884], ["O", 0.7226, 0.833, 0.9371], ["Lu", 0.0057, 0.5066, 0.9399], ["Lu", 0.7107, 0.2688, 0.1802], ["Lu", 0.8965, 0.9066, 0.8929], ["Lu", 0.1878, 0.5598, 0.2051], ["O", 0.09, 0.411, 0.0858], ["O", 0.3243, 0.9781, 0.717], ["O", 0.2992, 0.1654, 0.5548], ["O", 0.0921, 0.9402, 0.9164], ["O", 0.1626, 0.9477, 0.5205], ["O", 0.8375, 0.0724, 0.8279], ["O", 0.7101, 0.692, 0.1228], ["O", 0.4644, 0.5491, 0.3405], ["O", 0.7968, 0.6151, 0.3313], ["O", 0.8638, 0.4226, 0.5437], ["O", 0.2431, 0.2157, 0.1258], ["O", 0.5215, 0.2425, 0.713], ["O", 0.0224, 0.6408, 0.1295], ["O", 0.6835, 0.2047, 0.376], ["Lu", 0.8453, 0.7783, 0.4166], ["O", 0.3473, 0.4747, 0.108], ["O", 0.8453, 0.5945, 0.7774], ["Lu", 0.9477, 0.0381, 0.2144], ["Lu", 0.0212, 0.5048, 0.4938], ["O", 0.1878, 0.1833, 0.8871], ["O", 0.9639, 0.877, 0.3188], ["O", 0.7602, 0.0528, 0.1976], ["O", 0.0704, 0.5297, 0.6818], ["O", 0.5201, 0.1994, 0.2137], ["O", 0.1774, 0.7423, 0.7227], ["O", 0.2632, 0.3839, 0.3133], ["O", 0.9615, 0.6839, 0.537], ["O", 0.632, 0.4767, 0.6522], ["O", 0.5574, 0.5489, 0.945], ["Lu", 0.3683, 0.8627, 0.1271], ["Lu", 0.6025, 0.0435, 0.3048], ["O", 0.2423, 0.7161, 0.0699], ["O", 0.6828, 0.8538, 0.305], ["O", 0.8877, 0.309, 0.2577], ["O", 0.9537, 0.8707, 0.7145], ["Lu", 0.6797, 0.1852, 0.827], ["O", 0.7011, 0.37, 0.8383], ["Lu", 0.1027, 0.2973, 0.2513], ["Lu", 0.252, 0.3498, 0.9937], ["Lu", 0.598, 0.8465, 0.5527], ["Hf", 0.6228, 0.6257, 0.2712], ["O", 0.2096, 0.7058, 0.3272], ["O", 0.4184, 0.2873, 0.9219], ["O", 0.3459, 0.0161, 0.0189], ["O", 0.4019, 0.5959, 0.7718], ["Hf", 0.7285, 0.87, 0.1336], ["O", 0.6637, 0.2075, 0.0124], ["O", 0.0462, 0.49, 0.3117], ["Lu", 0.7265, 0.6152, 0.9502], ["Lu", 0.1367, 0.9413, 0.7245], ["O", 0.5351, 0.0628, 0.8611]]}, "structure_after_r2scan": {"lattice_angstrom": [[11.573, 0.063, 0.037], [0.063, 11.18, -0.242], [0.037, -0.242, 11.266]], "sites_fractional": [["Hf", 0.0807, 0.7842, 0.043], ["O", 0.7636, 0.225, 0.6384], ["O", 0.3482, 0.9179, 0.3178], ["Lu", 0.5261, 0.5492, 0.5374], ["Lu", 0.9983, 0.1966, 0.8519], ["O", 0.541, 0.0373, 0.486], ["O", 0.4652, 0.7135, 0.1848], ["Lu", 0.4443, 0.3892, 0.2712], ["O", 0.4347, 0.7925, 0.9277], ["O", 0.4218, 0.8004, 0.5353], ["O", 0.991, 0.7084, 0.9004], ["Lu", 0.3449, 0.1724, 0.7606], ["O", 0.7792, 0.8975, 0.5468], ["O", 0.9925, 0.1041, 0.0263], ["Lu", 0.3787, 0.7293, 0.3611], ["Hf", 0.1749, 0.0703, 0.0287], ["Lu", 0.8638, 0.0378, 0.6357], ["O", 0.9207, 0.1031, 0.4749], ["Hf", 0.5726, 0.8959, 0.9012], ["Lu", 0.4833, 0.1497, 0.0395], ["O", 0.2236, 0.5222, 0.9065], ["Hf", 0.2357, 0.5506, 0.7253], ["Lu", 0.9097, 0.5009, 0.1987], ["O", 0.5767, 0.8399, 0.7295], ["O", 0.6415, 0.6801, 0.4633], ["O", 0.5619, 0.9478, 0.0991], ["O", 0.0975, 0.1056, 0.3151], ["Lu", 0.3937, 0.7844, 0.7295], ["O", 0.1382, 0.9345, 0.1469], ["O", 0.0862, 0.3119, 0.4743], ["O", 0.9118, 0.8721, 0.0915], ["O", 0.8534, 0.4832, 0.0226], ["Lu", 0.144, 0.8862, 0.3363], ["Lu", 0.2823, 0.348, 0.5113], ["O", 0.9364, 0.3631, 0.8104], ["Lu", 0.4953, 0.4133, 0.7883], ["O", 0.2196, 0.5244, 0.549], ["O", 0.3106, 0.3716, 0.7146], ["Lu", 0.8599, 0.2705, 0.4391], ["Hf", 0.9385, 0.6868, 0.7232], ["O", 0.6343, 0.4536, 0.2135], ["Hf", 0.7977, 0.4072, 0.7022], ["Lu", 0.589, 0.2417, 0.5425], ["Lu", 0.0998, 0.1272, 0.5095], ["Lu", 0.3946, 0.6189, 0.0206], ["O", 0.4646, 0.3636, 0.4683], ["Lu", 0.3554, 0.9893, 0.5139], ["O", 0.0428, 0.0914, 0.6928], ["O", 0.7368, 0.8689, 0.9415], ["Lu", 0.0144, 0.5103, 0.9336], ["Lu", 0.71, 0.2742, 0.1879], ["Lu", 0.9089, 0.9399, 0.9115], ["Lu", 0.1823, 0.5604, 0.2074], ["O", 0.0884, 0.4078, 0.0851], ["O", 0.3245, 0.9732, 0.711], ["O", 0.2881, 0.1639, 0.5632], ["O", 0.1076, 0.9227, 0.9116], ["O", 0.1708, 0.942, 0.5171], ["O", 0.8366, 0.0913, 0.8272], ["O", 0.6879, 0.6897, 0.1], ["O", 0.4756, 0.5661, 0.3547], ["O", 0.804, 0.6217, 0.2979], ["O", 0.874, 0.4305, 0.5455], ["O", 0.2273, 0.2128, 0.125], ["O", 0.5193, 0.2245, 0.7132], ["O", 0.0319, 0.6356, 0.1207], ["O", 0.6926, 0.214, 0.3786], ["Lu", 0.8469, 0.7693, 0.4173], ["O", 0.3438, 0.4726, 0.1248], ["O", 0.8026, 0.5889, 0.7724], ["Lu", 0.9492, 0.0314, 0.2155], ["Lu", 0.0404, 0.5095, 0.5053], ["O", 0.185, 0.1884, 0.8847], ["O", 0.9634, 0.8762, 0.327], ["O", 0.7638, 0.0445, 0.1999], ["O", 0.054, 0.5498, 0.7226], ["O", 0.5201, 0.2051, 0.222], ["O", 0.2163, 0.7358, 0.7305], ["O", 0.2667, 0.3775, 0.3223], ["O", 0.9516, 0.6815, 0.5447], ["O", 0.6299, 0.4298, 0.6249], ["O", 0.5298, 0.542, 0.9254], ["Lu", 0.3748, 0.876, 0.1237], ["Lu", 0.6054, 0.0477, 0.3034], ["O", 0.2443, 0.7299, 0.0789], ["O", 0.6717, 0.8447, 0.3002], ["O", 0.8918, 0.3045, 0.2527], ["O", 0.9475, 0.8701, 0.729], ["Lu", 0.6736, 0.1902, 0.8361], ["O", 0.6842, 0.3824, 0.8419], ["Lu", 0.1109, 0.2936, 0.2622], ["Lu", 0.2528, 0.3513, 0.9969], ["Lu", 0.6076, 0.856, 0.5436], ["Hf", 0.6308, 0.6327, 0.267], ["O", 0.206, 0.7051, 0.3339], ["O", 0.4154, 0.2823, 0.9234], ["O", 0.3416, 0.0213, 0.0152], ["O", 0.4187, 0.5876, 0.6982], ["Hf", 0.732, 0.8643, 0.1288], ["O", 0.659, 0.2119, 0.0207], ["O", 0.0508, 0.4912, 0.3183], ["Lu", 0.71, 0.5595, 0.9453], ["Lu", 0.1409, 0.9145, 0.7163], ["O", 0.5398, 0.06, 0.8706]]}, "run_times": ["r²SCAN and HSE06 on the channel's crystal in our DFT code (8 atoms): 44 s on 16 vCPUs (Intel Xeon).", "melt, quench and vibrations of the glass with PET-MAD, 6 runs (104 atoms): 2,492 to 2,646 s each on 4 vCPUs (AMD EPYC).", "r²SCAN relaxation of the glass in our DFT code, 6 runs (104 atoms): 141 to 782 s each on 16 vCPUs (AMD EPYC, Intel Xeon).", "levels of the glass in our DFT code, once with HSE06 and twice with dielectric-dependent PBE0, 6 runs (104 atoms): 577 to 1,160 s each on 16 vCPUs (AMD EPYC, Intel Xeon).", "melt and quench of the insulator on the channel with PET-MAD, 10 runs (221 atoms): 728 to 1,458 s each on 16 vCPUs (AMD EPYC, Intel Xeon).", "r²SCAN relaxation of the stack in our DFT code, 10 runs (221 atoms): 308 to 902 s each on 16 vCPUs (AMD EPYC, Intel Xeon)."]}